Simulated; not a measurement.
{"material": "amorphous Y₀.₆Ga₀.₄O₀.₉₁N₀.₃₉ on 4H-SiC", "family": "amorphous insulators on GaN and silicon carbide", "design": {"channel": "4H-SiC", "host": "Y", "guest": "Ga", "share": 0.4, "nitrogen": 0.3}, "what": "one periodic stack of amorphous Y₀.₆Ga₀.₄O₀.₉₁N₀.₃₉ and 4H-SiC(0001), with two interfaces", "formula": "Ga18Y27C120H24N21O48Si120", "method": "Quenched from the melt with the learned potential PET-MAD, and partly relaxed in r²SCAN with the channel's inner planes held. The barriers use this stack's line-up, HSE06 edges for the channel, and dielectric-dependent PBE0 edges for the vibrating glass. The channel is two mirrored halves, whose backs are capped with hydrogen and face each other across a gap.", "check_against_measurements": {"summary": "Barriers for holes were compared with 18 photoemission values from three groups, mostly of simple oxides on GaN. A change of insulator within one group's values was 0.63 eV off, against 1.03 eV for predicting no change, but among the metal oxides alone it was hardly better than predicting no change. Barriers for electrons failed the same check (1.6 eV off, no better than no change), and oxynitrides, the interface's own dipole and the other properties are unchecked.", "properties": {"barrier for holes": {"bar": "missed, with an error in a change of 0.63 eV, where 0.5 was allowed and predicting no change gives 1.03", "least_change_taken_as_resolved": "0.65 eV"}}, "failed": {"barrier for electrons": "an error in a change of 1.63 eV, against a bar of 0.50 and 1.60 for predicting no change"}}, "known_limit": "Against 12 measured cases on GaN and SiC, ten of this method's conduction edges were within about 0.8 eV, as often high as low. MgO's was about 3 eV too low, and that of an oxide of Al and Ti 1.5 eV too high. So a change in the barrier for electrons between insulators was no better than predicting none.", "caveats": ["By our own rule, a cell is partly crystallised if its cations' strongest Bragg peak is over half a perfect crystal's. Glassy ones have 0.15 to 0.4 of it, and some lie between.", "The hybrid's gaps of these glasses can miss those of real films by about 2 eV either way. Silica's is 9.9 eV against a measured 8.9 (Afanas'ev and Stesmans, 2000), and MgO's barriers on GaN are 2.3 eV for holes and 0.1 for electrons, against a measured 1.2 and 2.8 (Supardan and colleagues, 2019)."], "quench_ps": 13.8, "partly_crystallised": false, "strongest_bragg_peak_of_the_cations": 0.242, "barriers_ev": {"electrons": -0.052, "holes": 0.72}, "r2scan_gap_at_one_k_point_ev": 0.306, "largest_force_left_ev_angstrom": 0.468, "structure_from_learned_potential": {"lattice_angstrom": [[9.228, 5.328, 0.0], [-9.228, 5.328, 0.0], [0.0, 0.0, 46.41]], "sites_fractional": [["Si", 0.9995, 0.5041, 0.5904], ["Si", 0.1628, 0.8333, 0.5904], ["Si", 0.0025, 0.005, 0.5937], ["Si", 0.1634, 0.3359, 0.5926], ["Si", 0.3347, 0.6655, 0.5893], ["Si", 0.3321, 0.1657, 0.5884], ["Si", 0.5, 0.4963, 0.5931], ["Si", 0.6687, 0.8348, 0.5899], ["Si", 0.4988, 0.9983, 0.593], ["Si", 0.6658, 0.3329, 0.5907], ["Si", 0.8286, 0.6634, 0.5889], ["Si", 0.8335, 0.1713, 0.5918], ["C", 0.1683, 0.669, 0.5768], ["C", 0.3322, 0.9973, 0.5769], ["C", 0.1654, 0.1696, 0.5775], ["C", 0.3329, 0.4977, 0.5776], ["C", 0.5009, 0.8348, 0.577], ["C", 0.5004, 0.3336, 0.5767], ["C", 0.6632, 0.6654, 0.5766], ["C", 0.8352, 0.0036, 0.578], ["C", 0.6645, 0.1654, 0.5776], ["C", 0.831, 0.4983, 0.5763], ["C", 0.9975, 0.8346, 0.5771], ["C", 0.9993, 0.3359, 0.5772], ["Si", 0.1669, 0.6671, 0.5363], ["Si", 0.3334, 0.9991, 0.5364], ["Si", 0.1657, 0.1672, 0.5368], ["Si", 0.3332, 0.4989, 0.5369], ["Si", 0.5003, 0.8342, 0.5365], ["Si", 0.5004, 0.3341, 0.5364], ["Si", 0.6654, 0.6661, 0.5364], ["Si", 0.8341, 0.0008, 0.537], ["Si", 0.666, 0.1661, 0.5369], ["Si", 0.8326, 0.4991, 0.5361], ["Si", 0.9996, 0.8342, 0.5366], ["Si", 1.0, 0.3336, 0.5367], ["C", 0.1667, 0.5, 0.5228], ["C", 0.3333, 0.8333, 0.5228], ["C", 0.1667, 1.0, 0.5228], ["C", 0.3333, 0.3333, 0.5228], ["C", 0.5, 0.6667, 0.5228], ["C", 0.5, 0.1667, 0.5228], ["C", 0.6667, 0.5, 0.5228], ["C", 0.8333, 0.8333, 0.5228], ["C", 0.6667, 1.0, 0.5228], ["C", 0.8333, 0.3333, 0.5228], ["C", 0.0, 0.6667, 0.5228], ["C", 0.0, 0.1667, 0.5228], ["Si", 0.1667, 0.5, 0.482], ["Si", 0.3333, 0.8333, 0.482], ["Si", 0.1667, 1.0, 0.482], ["Si", 0.3333, 0.3333, 0.482], ["Si", 0.5, 0.6667, 0.482], ["Si", 0.5, 0.1667, 0.482], ["Si", 0.6667, 0.5, 0.482], ["Si", 0.8333, 0.8333, 0.482], ["Si", 0.6667, 1.0, 0.482], ["Si", 0.8333, 0.3333, 0.482], ["Si", 0.0, 0.6667, 0.482], ["Si", 0.0, 0.1667, 0.482], ["C", 0.1667, 0.6667, 0.4684], ["C", 0.3333, 0.0, 0.4684], ["C", 0.1667, 0.1667, 0.4684], ["C", 0.3333, 0.5, 0.4684], ["C", 0.5, 0.8333, 0.4684], ["C", 0.5, 0.3333, 0.4684], ["C", 0.6667, 0.6667, 0.4684], ["C", 0.8333, 0.0, 0.4684], ["C", 0.6667, 0.1667, 0.4684], ["C", 0.8333, 0.5, 0.4684], ["C", 0.0, 0.8333, 0.4684], ["C", 0.0, 0.3333, 0.4684], ["Si", 0.1667, 0.6667, 0.4277], ["Si", 0.3333, 0.0, 0.4277], ["Si", 0.1667, 0.1667, 0.4277], ["Si", 0.3333, 0.5, 0.4277], ["Si", 0.5, 0.8333, 0.4277], ["Si", 0.5, 0.3333, 0.4277], ["Si", 0.6667, 0.6667, 0.4277], ["Si", 0.8333, 0.0, 0.4277], ["Si", 0.6667, 0.1667, 0.4277], ["Si", 0.8333, 0.5, 0.4277], ["Si", 0.0, 0.8333, 0.4277], ["Si", 0.0, 0.3333, 0.4277], ["C", 1.0, 0.5, 0.4143], ["C", 0.1667, 0.8333, 0.4143], ["C", 0.0, 0.0, 0.4143], ["C", 0.1667, 0.3333, 0.4143], ["C", 0.3333, 0.6667, 0.4143], ["C", 0.3333, 0.1667, 0.4143], ["C", 0.5, 0.5, 0.4143], ["C", 0.6667, 0.8333, 0.4143], ["C", 0.5, 1.0, 0.4143], ["C", 0.6667, 0.3333, 0.4143], ["C", 0.8333, 0.6667, 0.4143], ["C", 0.8333, 0.1667, 0.4143], ["Si", 1.0, 0.5, 0.3735], ["Si", 0.1667, 0.8333, 0.3735], ["Si", 0.0, 0.0, 0.3735], ["Si", 0.1667, 0.3333, 0.3735], ["Si", 0.3333, 0.6667, 0.3735], ["Si", 0.3333, 0.1667, 0.3735], ["Si", 0.5, 0.5, 0.3735], ["Si", 0.6667, 0.8333, 0.3735], ["Si", 0.5, 1.0, 0.3735], ["Si", 0.6667, 0.3333, 0.3735], ["Si", 0.8333, 0.6667, 0.3735], ["Si", 0.8333, 0.1667, 0.3735], ["C", 0.1667, 0.6667, 0.3599], ["C", 0.3333, 0.0, 0.3599], ["C", 0.1667, 0.1667, 0.3599], ["C", 0.3333, 0.5, 0.3599], ["C", 0.5, 0.8333, 0.3599], ["C", 0.5, 0.3333, 0.3599], ["C", 0.6667, 0.6667, 0.3599], ["C", 0.8333, 0.0, 0.3599], ["C", 0.6667, 0.1667, 0.3599], ["C", 0.8333, 0.5, 0.3599], ["C", 0.0, 0.8333, 0.3599], ["C", 0.0, 0.3333, 0.3599], ["H", 0.1667, 0.6667, 0.3368], ["H", 0.3333, 0.0, 0.3368], ["H", 0.1667, 0.1667, 0.3368], ["H", 0.3333, 0.5, 0.3368], ["H", 0.5, 0.8333, 0.3368], ["H", 0.5, 0.3333, 0.3368], ["H", 0.6667, 0.6667, 0.3368], ["H", 0.8333, 0.0, 0.3368], ["H", 0.6667, 0.1667, 0.3368], ["H", 0.8333, 0.5, 0.3368], ["H", 0.0, 0.8333, 0.3368], ["H", 0.0, 0.3333, 0.3368], ["Si", 0.0006, 0.4996, 0.9984], ["Si", 0.1653, 0.8368, 0.9994], ["Si", 0.9994, 0.0012, 0.9989], ["Si", 0.1639, 0.3344, 0.0009], ["Si", 0.3323, 0.6691, 0.0008], ["Si", 0.3353, 0.1701, 0.0019], ["Si", 0.4909, 0.4975, 0.9987], ["Si", 0.6647, 0.8313, 0.9987], ["Si", 0.4969, 0.0005, 0.9998], ["Si", 0.6673, 0.3389, 0.9995], ["Si", 0.8321, 0.6683, 0.9993], ["Si", 0.8308, 0.1645, 0.9958], ["C", 0.1655, 0.6693, 0.0133], ["C", 0.3314, 0.0002, 0.0143], ["C", 0.1664, 0.1684, 0.0141], ["C", 0.3307, 0.5028, 0.015], ["C", 0.4997, 0.8348, 0.0134], ["C", 0.5006, 0.3368, 0.0142], ["C", 0.6624, 0.6643, 0.0129], ["C", 0.8313, 0.0001, 0.0124], ["C", 0.6663, 0.1683, 0.0126], ["C", 0.8349, 0.5024, 0.0136], ["C", 0.999, 0.8345, 0.0136], ["C", 0.9948, 0.3302, 0.0129], ["Si", 0.166, 0.667, 0.0538], ["Si", 0.333, 0.9997, 0.0544], ["Si", 0.1663, 0.1671, 0.0543], ["Si", 0.3328, 0.5002, 0.0546], ["Si", 0.5003, 0.8336, 0.0539], ["Si", 0.5007, 0.3345, 0.0542], ["Si", 0.6658, 0.6661, 0.0535], ["Si", 0.8328, 0.0003, 0.0531], ["Si", 0.6674, 0.1672, 0.0533], ["Si", 0.8338, 0.5003, 0.0537], ["Si", 0.9998, 0.8334, 0.0538], ["Si", 0.9986, 0.3323, 0.0535], ["C", 0.1667, 0.5, 0.0677], ["C", 0.3333, 0.8333, 0.0677], ["C", 0.1667, 1.0, 0.0677], ["C", 0.3333, 0.3333, 0.0677], ["C", 0.5, 0.6667, 0.0677], ["C", 0.5, 0.1667, 0.0677], ["C", 0.6667, 0.5, 0.0677], ["C", 0.8333, 0.8333, 0.0677], ["C", 0.6667, 1.0, 0.0677], ["C", 0.8333, 0.3333, 0.0677], ["C", 0.0, 0.6667, 0.0677], ["C", 0.0, 0.1667, 0.0677], ["Si", 0.1667, 0.5, 0.1085], ["Si", 0.3333, 0.8333, 0.1085], ["Si", 0.1667, 1.0, 0.1085], ["Si", 0.3333, 0.3333, 0.1085], ["Si", 0.5, 0.6667, 0.1085], ["Si", 0.5, 0.1667, 0.1085], ["Si", 0.6667, 0.5, 0.1085], ["Si", 0.8333, 0.8333, 0.1085], ["Si", 0.6667, 1.0, 0.1085], ["Si", 0.8333, 0.3333, 0.1085], ["Si", 0.0, 0.6667, 0.1085], ["Si", 0.0, 0.1667, 0.1085], ["C", 0.1667, 0.6667, 0.1221], ["C", 0.3333, 0.0, 0.1221], ["C", 0.1667, 0.1667, 0.1221], ["C", 0.3333, 0.5, 0.1221], ["C", 0.5, 0.8333, 0.1221], ["C", 0.5, 0.3333, 0.1221], ["C", 0.6667, 0.6667, 0.1221], ["C", 0.8333, 0.0, 0.1221], ["C", 0.6667, 0.1667, 0.1221], ["C", 0.8333, 0.5, 0.1221], ["C", 0.0, 0.8333, 0.1221], ["C", 0.0, 0.3333, 0.1221], ["Si", 0.1667, 0.6667, 0.1628], ["Si", 0.3333, 0.0, 0.1628], ["Si", 0.1667, 0.1667, 0.1628], ["Si", 0.3333, 0.5, 0.1628], ["Si", 0.5, 0.8333, 0.1628], ["Si", 0.5, 0.3333, 0.1628], ["Si", 0.6667, 0.6667, 0.1628], ["Si", 0.8333, 0.0, 0.1628], ["Si", 0.6667, 0.1667, 0.1628], ["Si", 0.8333, 0.5, 0.1628], ["Si", 0.0, 0.8333, 0.1628], ["Si", 0.0, 0.3333, 0.1628], ["C", 1.0, 0.5, 0.1762], ["C", 0.1667, 0.8333, 0.1762], ["C", 0.0, 0.0, 0.1762], ["C", 0.1667, 0.3333, 0.1762], ["C", 0.3333, 0.6667, 0.1762], ["C", 0.3333, 0.1667, 0.1762], ["C", 0.5, 0.5, 0.1762], ["C", 0.6667, 0.8333, 0.1762], ["C", 0.5, 1.0, 0.1762], ["C", 0.6667, 0.3333, 0.1762], ["C", 0.8333, 0.6667, 0.1762], ["C", 0.8333, 0.1667, 0.1762], ["Si", 1.0, 0.5, 0.217], ["Si", 0.1667, 0.8333, 0.217], ["Si", 0.0, 0.0, 0.217], ["Si", 0.1667, 0.3333, 0.217], ["Si", 0.3333, 0.6667, 0.217], ["Si", 0.3333, 0.1667, 0.217], ["Si", 0.5, 0.5, 0.217], ["Si", 0.6667, 0.8333, 0.217], ["Si", 0.5, 1.0, 0.217], ["Si", 0.6667, 0.3333, 0.217], ["Si", 0.8333, 0.6667, 0.217], ["Si", 0.8333, 0.1667, 0.217], ["C", 0.1667, 0.6667, 0.2306], ["C", 0.3333, 0.0, 0.2306], ["C", 0.1667, 0.1667, 0.2306], ["C", 0.3333, 0.5, 0.2306], ["C", 0.5, 0.8333, 0.2306], ["C", 0.5, 0.3333, 0.2306], ["C", 0.6667, 0.6667, 0.2306], ["C", 0.8333, 0.0, 0.2306], ["C", 0.6667, 0.1667, 0.2306], ["C", 0.8333, 0.5, 0.2306], ["C", 0.0, 0.8333, 0.2306], ["C", 0.0, 0.3333, 0.2306], ["H", 0.1667, 0.6667, 0.2537], ["H", 0.3333, 0.0, 0.2537], ["H", 0.1667, 0.1667, 0.2537], ["H", 0.3333, 0.5, 0.2537], ["H", 0.5, 0.8333, 0.2537], ["H", 0.5, 0.3333, 0.2537], ["H", 0.6667, 0.6667, 0.2537], ["H", 0.8333, 0.0, 0.2537], ["H", 0.6667, 0.1667, 0.2537], ["H", 0.8333, 0.5, 0.2537], ["H", 0.0, 0.8333, 0.2537], ["H", 0.0, 0.3333, 0.2537], ["Ga", 0.2238, 0.464, 0.7584], ["O", 0.8251, 0.6575, 0.6239], ["O", 0.0836, 0.5661, 0.851], ["O", 0.3375, 0.161, 0.6232], ["O", 0.9387, 0.058, 0.8391], ["Ga", 0.1125, 0.8849, 0.8067], ["Y", 0.2289, 0.7959, 0.8532], ["O", 0.1752, 0.8517, 0.9638], ["O", 0.2534, 0.879, 0.6943], ["O", 0.3627, 0.5886, 0.73], ["N", 0.2329, 0.4937, 0.9161], ["O", 0.0201, 0.7189, 0.7364], ["Y", 0.494, 0.8277, 0.8047], ["O", 0.9112, 0.1167, 0.7714], ["O", 0.8988, 0.7367, 0.676], ["Y", 0.4859, 0.3321, 0.9321], ["Y", 0.4, 0.1033, 0.7821], ["O", 0.367, 0.0937, 0.737], ["O", 0.9173, 0.7785, 0.8016], ["O", 0.8199, 0.4166, 0.6846], ["O", 0.4976, 0.3384, 0.7767], ["O", 0.3465, 0.6667, 0.6247], ["Y", 0.2476, 0.4961, 0.8636], ["Y", 0.9956, 0.1566, 0.726], ["N", 0.8691, 0.3032, 0.8769], ["Ga", 0.5072, 0.659, 0.642], ["O", 0.6587, 0.3304, 0.6262], ["Y", 0.4164, 0.3195, 0.7292], ["O", 0.9909, 0.1486, 0.9058], ["N", 0.2421, 0.8113, 0.8024], ["O", 0.1399, 0.1157, 0.6986], ["Ga", 0.252, 0.4354, 0.9548], ["Y", 0.1127, 0.2302, 0.8044], ["Y", 0.7038, 0.0083, 0.6582], ["O", 0.5778, 0.0531, 0.6919], ["Ga", 0.3117, 0.5102, 0.69], ["O", 0.5888, 0.8253, 0.7616], ["Y", 0.9892, 0.3797, 0.6583], ["N", 0.9257, 0.5712, 0.9095], ["N", 0.7854, 0.5724, 0.8541], ["Ga", 0.6521, 0.1637, 0.9486], ["N", 0.4958, 0.9975, 0.6307], ["Ga", 0.172, 0.0269, 0.9469], ["N", 0.6385, 0.0396, 0.8536], ["N", 0.0569, 0.4768, 0.7512], ["Ga", 0.792, 0.6345, 0.8949], ["O", 0.8323, 0.664, 0.9645], ["O", 0.6641, 0.7563, 0.8146], ["Ga", 0.4137, 0.0663, 0.7004], ["Ga", 0.7463, 0.2326, 0.7025], ["Ga", 0.4954, 0.1677, 0.6438], ["N", 0.5078, 0.4962, 0.63], ["Ga", 0.8971, 0.4909, 0.8687], ["O", 0.1821, 0.0707, 0.7939], ["Y", 0.0542, 0.5439, 0.7992], ["O", 0.9349, 0.2993, 0.8156], ["O", 0.3279, 0.661, 0.9653], ["N", 0.6678, 0.3451, 0.9624], ["O", 0.6139, 0.5154, 0.7078], ["N", 0.0077, 0.0053, 0.9632], ["Ga", 0.3822, 0.0216, 0.9086], ["O", 0.3377, 0.1706, 0.9671], ["Y", 0.0379, 0.8831, 0.708], ["Y", 0.5049, 0.6686, 0.9311], ["Y", 0.2916, 0.7913, 0.6546], ["O", 0.709, 0.639, 0.7589], ["Y", 0.1937, 0.6809, 0.7267], ["O", 0.5114, 0.7368, 0.6777], ["Y", 0.2195, 0.2064, 0.6561], ["O", 0.1479, 0.8258, 0.6262], ["O", 0.1519, 0.3352, 0.6279], ["N", 0.5719, 0.1793, 0.9126], ["Y", 0.7809, 0.2283, 0.7781], ["O", 0.1821, 0.5849, 0.6827], ["N", 0.8224, 0.1593, 0.9584], ["O", 0.2353, 0.482, 0.7985], ["O", 0.2141, 0.2916, 0.7502], ["O", 0.0018, 0.518, 0.6247], ["N", 0.3398, 0.8413, 0.898], ["Y", 0.6134, 0.7187, 0.7238], ["O", 0.5734, 0.0621, 0.7928], ["Y", 0.1124, 0.0956, 0.8755], ["N", 0.0135, 0.0078, 0.6306], ["Y", 0.8435, 0.8108, 0.8454], ["O", 0.2176, 0.2917, 0.8488], ["Ga", 0.6699, 0.1779, 0.881], ["O", 0.8826, 0.8398, 0.8939], ["N", 0.8801, 0.1817, 0.6884], ["Y", 0.1741, 0.6852, 0.9328], ["Y", 0.977, 0.3269, 0.9223], ["O", 0.6072, 0.5488, 0.9111], ["N", 0.4524, 0.4807, 0.9629], ["O", 0.834, 0.1812, 0.6269], ["O", 0.7061, 0.2764, 0.7376], ["Ga", 0.848, 0.1652, 0.846], ["Ga", 0.5192, 0.8619, 0.8752], ["O", 0.8218, 0.4641, 0.7857], ["Y", 0.6725, 0.5345, 0.8008], ["N", 0.0064, 0.5007, 0.9621], ["Ga", 0.8446, 0.5125, 0.9475], ["O", 0.6634, 0.8317, 0.6255], ["Y", 0.8078, 0.8741, 0.7757], ["N", 0.4447, 0.2276, 0.678], ["O", 0.4941, 0.003, 0.9649], ["N", 0.2656, 0.1031, 0.9117], ["N", 0.3992, 0.7182, 0.8492], ["O", 0.8607, 0.9095, 0.7271], ["Ga", 0.9697, 0.8239, 0.6413], ["O", 0.6294, 0.8563, 0.9047], ["Y", 0.8371, 0.9593, 0.9301], ["Y", 0.8108, 0.5202, 0.7376], ["Y", 0.692, 0.4993, 0.6627], ["O", 0.103, 0.9114, 0.8483], ["O", 0.6592, 0.8208, 0.9639]]}, "structure_after_r2scan": {"lattice_angstrom": [[9.228, 5.328, 0.0], [-9.228, 5.328, 0.0], [0.0, 0.0, 46.41]], "sites_fractional": [["Si", 0.0023, 0.5059, 0.5907], ["Si", 0.1612, 0.8342, 0.5894], ["Si", 0.0005, 0.003, 0.5928], ["Si", 0.1639, 0.3349, 0.5921], ["Si", 0.3363, 0.6653, 0.589], ["Si", 0.3323, 0.1648, 0.588], ["Si", 0.498, 0.4929, 0.5922], ["Si", 0.6694, 0.8349, 0.589], ["Si", 0.4975, 0.9962, 0.5924], ["Si", 0.6659, 0.3313, 0.5903], ["Si", 0.8276, 0.6613, 0.5889], ["Si", 0.8331, 0.1716, 0.5909], ["C", 0.1699, 0.6702, 0.577], ["C", 0.3316, 0.9971, 0.5767], ["C", 0.1653, 0.1685, 0.5776], ["C", 0.3325, 0.4967, 0.5776], ["C", 0.5013, 0.8337, 0.5767], ["C", 0.5004, 0.332, 0.5765], ["C", 0.6629, 0.6641, 0.5767], ["C", 0.835, 0.0038, 0.5778], ["C", 0.6637, 0.1642, 0.5774], ["C", 0.8322, 0.4977, 0.5767], ["C", 0.995, 0.8329, 0.5769], ["C", 0.0002, 0.3366, 0.5775], ["Si", 0.1674, 0.6673, 0.5362], ["Si", 0.3334, 0.999, 0.5362], ["Si", 0.1657, 0.167, 0.5366], ["Si", 0.3331, 0.4987, 0.5366], ["Si", 0.5003, 0.8341, 0.5362], ["Si", 0.5004, 0.3338, 0.5361], ["Si", 0.6652, 0.6656, 0.5362], ["Si", 0.8341, 0.0009, 0.5367], ["Si", 0.6657, 0.1658, 0.5366], ["Si", 0.8329, 0.4989, 0.5362], ["Si", 0.999, 0.8338, 0.5363], ["Si", 0.0001, 0.3339, 0.5367], ["C", 0.1667, 0.5, 0.5228], ["C", 0.3333, 0.8333, 0.5228], ["C", 0.1667, 1.0, 0.5228], ["C", 0.3333, 0.3333, 0.5228], ["C", 0.5, 0.6667, 0.5228], ["C", 0.5, 0.1667, 0.5228], ["C", 0.6667, 0.5, 0.5228], ["C", 0.8333, 0.8333, 0.5228], ["C", 0.6667, 1.0, 0.5228], ["C", 0.8333, 0.3333, 0.5228], ["C", 0.0, 0.6667, 0.5228], ["C", 0.0, 0.1667, 0.5228], ["Si", 0.1667, 0.5, 0.482], ["Si", 0.3333, 0.8333, 0.482], ["Si", 0.1667, 1.0, 0.482], ["Si", 0.3333, 0.3333, 0.482], ["Si", 0.5, 0.6667, 0.482], ["Si", 0.5, 0.1667, 0.482], ["Si", 0.6667, 0.5, 0.482], ["Si", 0.8333, 0.8333, 0.482], ["Si", 0.6667, 1.0, 0.482], ["Si", 0.8333, 0.3333, 0.482], ["Si", 0.0, 0.6667, 0.482], ["Si", 0.0, 0.1667, 0.482], ["C", 0.1667, 0.6667, 0.4684], ["C", 0.3333, 0.0, 0.4684], ["C", 0.1667, 0.1667, 0.4684], ["C", 0.3333, 0.5, 0.4684], ["C", 0.5, 0.8333, 0.4684], ["C", 0.5, 0.3333, 0.4684], ["C", 0.6667, 0.6667, 0.4684], ["C", 0.8333, 0.0, 0.4684], ["C", 0.6667, 0.1667, 0.4684], ["C", 0.8333, 0.5, 0.4684], ["C", 0.0, 0.8333, 0.4684], ["C", 0.0, 0.3333, 0.4684], ["Si", 0.1667, 0.6667, 0.4277], ["Si", 0.3333, 0.0, 0.4277], ["Si", 0.1667, 0.1667, 0.4277], ["Si", 0.3333, 0.5, 0.4277], ["Si", 0.5, 0.8333, 0.4277], ["Si", 0.5, 0.3333, 0.4277], ["Si", 0.6667, 0.6667, 0.4277], ["Si", 0.8333, 0.0, 0.4277], ["Si", 0.6667, 0.1667, 0.4277], ["Si", 0.8333, 0.5, 0.4277], ["Si", 0.0, 0.8333, 0.4277], ["Si", 0.0, 0.3333, 0.4277], ["C", 1.0, 0.5, 0.4143], ["C", 0.1667, 0.8333, 0.4143], ["C", 0.0, 0.0, 0.4143], ["C", 0.1667, 0.3333, 0.4143], ["C", 0.3333, 0.6667, 0.4143], ["C", 0.3333, 0.1667, 0.4143], ["C", 0.5, 0.5, 0.4143], ["C", 0.6667, 0.8333, 0.4143], ["C", 0.5, 1.0, 0.4143], ["C", 0.6667, 0.3333, 0.4143], ["C", 0.8333, 0.6667, 0.4143], ["C", 0.8333, 0.1667, 0.4143], ["Si", 1.0, 0.5, 0.3735], ["Si", 0.1667, 0.8333, 0.3735], ["Si", 0.0, 0.0, 0.3735], ["Si", 0.1667, 0.3333, 0.3735], ["Si", 0.3333, 0.6667, 0.3735], ["Si", 0.3333, 0.1667, 0.3735], ["Si", 0.5, 0.5, 0.3735], ["Si", 0.6667, 0.8333, 0.3735], ["Si", 0.5, 1.0, 0.3735], ["Si", 0.6667, 0.3333, 0.3735], ["Si", 0.8333, 0.6667, 0.3735], ["Si", 0.8333, 0.1667, 0.3735], ["C", 0.1667, 0.6667, 0.3599], ["C", 0.3333, 0.0, 0.3599], ["C", 0.1667, 0.1667, 0.3599], ["C", 0.3333, 0.5, 0.3599], ["C", 0.5, 0.8333, 0.3599], ["C", 0.5, 0.3333, 0.3599], ["C", 0.6667, 0.6667, 0.3599], ["C", 0.8333, 0.0, 0.3599], ["C", 0.6667, 0.1667, 0.3599], ["C", 0.8333, 0.5, 0.3599], ["C", 0.0, 0.8333, 0.3599], ["C", 0.0, 0.3333, 0.3599], ["H", 0.1667, 0.6667, 0.3368], ["H", 0.3333, 0.0, 0.3368], ["H", 0.1667, 0.1667, 0.3368], ["H", 0.3333, 0.5, 0.3368], ["H", 0.5, 0.8333, 0.3368], ["H", 0.5, 0.3333, 0.3368], ["H", 0.6667, 0.6667, 0.3368], ["H", 0.8333, 0.0, 0.3368], ["H", 0.6667, 0.1667, 0.3368], ["H", 0.8333, 0.5, 0.3368], ["H", 0.0, 0.8333, 0.3368], ["H", 0.0, 0.3333, 0.3368], ["Si", 0.0043, 0.4991, 0.9986], ["Si", 0.166, 0.8355, 0.9996], ["Si", 0.0009, 0.0002, 0.9989], ["Si", 0.1665, 0.3309, 0.0066], ["Si", 0.334, 0.6714, 0.0009], ["Si", 0.3386, 0.1682, 0.0019], ["Si", 0.491, 0.494, 0.999], ["Si", 0.6663, 0.8293, 0.9984], ["Si", 0.4984, 0.0001, 0.9996], ["Si", 0.6689, 0.3372, 0.9995], ["Si", 0.8341, 0.6661, 0.9991], ["Si", 0.8314, 0.1609, 0.9958], ["C", 0.1672, 0.6687, 0.0132], ["C", 0.3327, 0.9989, 0.0142], ["C", 0.1691, 0.1663, 0.0144], ["C", 0.331, 0.5023, 0.0148], ["C", 0.5017, 0.8343, 0.013], ["C", 0.502, 0.3356, 0.0141], ["C", 0.663, 0.662, 0.0124], ["C", 0.8324, 0.9983, 0.0121], ["C", 0.6682, 0.1675, 0.0124], ["C", 0.8372, 0.5009, 0.0133], ["C", 0.9996, 0.8337, 0.0133], ["C", 0.9976, 0.3287, 0.0126], ["Si", 0.1663, 0.6679, 0.0539], ["Si", 0.3334, 0.9994, 0.0543], ["Si", 0.167, 0.1661, 0.0552], ["Si", 0.333, 0.5008, 0.0555], ["Si", 0.5005, 0.8341, 0.0538], ["Si", 0.5015, 0.3342, 0.0542], ["Si", 0.6662, 0.6653, 0.0534], ["Si", 0.8323, 0.9992, 0.0531], ["Si", 0.6671, 0.1664, 0.0533], ["Si", 0.8342, 0.5004, 0.0537], ["Si", 0.9994, 0.8329, 0.0537], ["Si", 0.9984, 0.3316, 0.0544], ["C", 0.1667, 0.5, 0.0677], ["C", 0.3333, 0.8333, 0.0677], ["C", 0.1667, 1.0, 0.0677], ["C", 0.3333, 0.3333, 0.0677], ["C", 0.5, 0.6667, 0.0677], ["C", 0.5, 0.1667, 0.0677], ["C", 0.6667, 0.5, 0.0677], ["C", 0.8333, 0.8333, 0.0677], ["C", 0.6667, 1.0, 0.0677], ["C", 0.8333, 0.3333, 0.0677], ["C", 0.0, 0.6667, 0.0677], ["C", 0.0, 0.1667, 0.0677], ["Si", 0.1667, 0.5, 0.1085], ["Si", 0.3333, 0.8333, 0.1085], ["Si", 0.1667, 1.0, 0.1085], ["Si", 0.3333, 0.3333, 0.1085], ["Si", 0.5, 0.6667, 0.1085], ["Si", 0.5, 0.1667, 0.1085], ["Si", 0.6667, 0.5, 0.1085], ["Si", 0.8333, 0.8333, 0.1085], ["Si", 0.6667, 1.0, 0.1085], ["Si", 0.8333, 0.3333, 0.1085], ["Si", 0.0, 0.6667, 0.1085], ["Si", 0.0, 0.1667, 0.1085], ["C", 0.1667, 0.6667, 0.1221], ["C", 0.3333, 0.0, 0.1221], ["C", 0.1667, 0.1667, 0.1221], ["C", 0.3333, 0.5, 0.1221], ["C", 0.5, 0.8333, 0.1221], ["C", 0.5, 0.3333, 0.1221], ["C", 0.6667, 0.6667, 0.1221], ["C", 0.8333, 0.0, 0.1221], ["C", 0.6667, 0.1667, 0.1221], ["C", 0.8333, 0.5, 0.1221], ["C", 0.0, 0.8333, 0.1221], ["C", 0.0, 0.3333, 0.1221], ["Si", 0.1667, 0.6667, 0.1628], ["Si", 0.3333, 0.0, 0.1628], ["Si", 0.1667, 0.1667, 0.1628], ["Si", 0.3333, 0.5, 0.1628], ["Si", 0.5, 0.8333, 0.1628], ["Si", 0.5, 0.3333, 0.1628], ["Si", 0.6667, 0.6667, 0.1628], ["Si", 0.8333, 0.0, 0.1628], ["Si", 0.6667, 0.1667, 0.1628], ["Si", 0.8333, 0.5, 0.1628], ["Si", 0.0, 0.8333, 0.1628], ["Si", 0.0, 0.3333, 0.1628], ["C", 1.0, 0.5, 0.1762], ["C", 0.1667, 0.8333, 0.1762], ["C", 0.0, 0.0, 0.1762], ["C", 0.1667, 0.3333, 0.1762], ["C", 0.3333, 0.6667, 0.1762], ["C", 0.3333, 0.1667, 0.1762], ["C", 0.5, 0.5, 0.1762], ["C", 0.6667, 0.8333, 0.1762], ["C", 0.5, 1.0, 0.1762], ["C", 0.6667, 0.3333, 0.1762], ["C", 0.8333, 0.6667, 0.1762], ["C", 0.8333, 0.1667, 0.1762], ["Si", 1.0, 0.5, 0.217], ["Si", 0.1667, 0.8333, 0.217], ["Si", 0.0, 0.0, 0.217], ["Si", 0.1667, 0.3333, 0.217], ["Si", 0.3333, 0.6667, 0.217], ["Si", 0.3333, 0.1667, 0.217], ["Si", 0.5, 0.5, 0.217], ["Si", 0.6667, 0.8333, 0.217], ["Si", 0.5, 1.0, 0.217], ["Si", 0.6667, 0.3333, 0.217], ["Si", 0.8333, 0.6667, 0.217], ["Si", 0.8333, 0.1667, 0.217], ["C", 0.1667, 0.6667, 0.2306], ["C", 0.3333, 0.0, 0.2306], ["C", 0.1667, 0.1667, 0.2306], ["C", 0.3333, 0.5, 0.2306], ["C", 0.5, 0.8333, 0.2306], ["C", 0.5, 0.3333, 0.2306], ["C", 0.6667, 0.6667, 0.2306], ["C", 0.8333, 0.0, 0.2306], ["C", 0.6667, 0.1667, 0.2306], ["C", 0.8333, 0.5, 0.2306], ["C", 0.0, 0.8333, 0.2306], ["C", 0.0, 0.3333, 0.2306], ["H", 0.1667, 0.6667, 0.2537], ["H", 0.3333, 0.0, 0.2537], ["H", 0.1667, 0.1667, 0.2537], ["H", 0.3333, 0.5, 0.2537], ["H", 0.5, 0.8333, 0.2537], ["H", 0.5, 0.3333, 0.2537], ["H", 0.6667, 0.6667, 0.2537], ["H", 0.8333, 0.0, 0.2537], ["H", 0.6667, 0.1667, 0.2537], ["H", 0.8333, 0.5, 0.2537], ["H", 0.0, 0.8333, 0.2537], ["H", 0.0, 0.3333, 0.2537], ["Ga", 0.237, 0.452, 0.7583], ["O", 0.8211, 0.6534, 0.6242], ["O", 0.0923, 0.5664, 0.8508], ["O", 0.3381, 0.1607, 0.623], ["O", 0.9478, 0.0483, 0.8386], ["Ga", 0.1232, 0.875, 0.8068], ["Y", 0.2449, 0.7934, 0.8533], ["O", 0.175, 0.8468, 0.9637], ["O", 0.2624, 0.8724, 0.6929], ["O", 0.3916, 0.531, 0.7269], ["N", 0.2311, 0.4919, 0.9152], ["O", 0.03, 0.7147, 0.7344], ["Y", 0.4947, 0.8047, 0.8035], ["O", 0.9166, 0.1077, 0.7724], ["O", 0.9006, 0.7396, 0.6767], ["Y", 0.486, 0.3255, 0.9317], ["Y", 0.4115, 0.093, 0.7814], ["O", 0.3719, 0.0777, 0.7362], ["O", 0.9275, 0.7737, 0.802], ["O", 0.8276, 0.4068, 0.6839], ["O", 0.5207, 0.3292, 0.7744], ["O", 0.3525, 0.6665, 0.6248], ["Y", 0.2478, 0.4852, 0.8637], ["Y", 0.0019, 0.152, 0.727], ["N", 0.879, 0.3001, 0.8763], ["Ga", 0.5161, 0.66, 0.6391], ["O", 0.6585, 0.3254, 0.626], ["Y", 0.4223, 0.3108, 0.7292], ["O", 0.9957, 0.1434, 0.9046], ["N", 0.2485, 0.7972, 0.8004], ["O", 0.1531, 0.1225, 0.6991], ["Ga", 0.2626, 0.4583, 0.9533], ["Y", 0.1251, 0.2201, 0.805], ["Y", 0.7121, 0.0102, 0.6563], ["O", 0.5907, 0.0484, 0.6918], ["Ga", 0.3527, 0.563, 0.6905], ["O", 0.5851, 0.7927, 0.7595], ["Y", 0.992, 0.3737, 0.6569], ["N", 0.9277, 0.5638, 0.9099], ["N", 0.7888, 0.5647, 0.8543], ["Ga", 0.6568, 0.1635, 0.9486], ["N", 0.4908, 0.9892, 0.6304], ["Ga", 0.1783, 0.0239, 0.9472], ["N", 0.6489, 0.0378, 0.8527], ["N", 0.089, 0.4886, 0.7496], ["Ga", 0.7958, 0.6283, 0.8953], ["O", 0.8378, 0.661, 0.9642], ["O", 0.6716, 0.7452, 0.8141], ["Ga", 0.4252, 0.0605, 0.6993], ["Ga", 0.7615, 0.2237, 0.7021], ["Ga", 0.4939, 0.1619, 0.643], ["N", 0.5079, 0.491, 0.63], ["Ga", 0.9037, 0.4872, 0.869], ["O", 0.1983, 0.0625, 0.7945], ["Y", 0.0702, 0.536, 0.8005], ["O", 0.955, 0.2947, 0.8163], ["O", 0.3297, 0.6602, 0.965], ["N", 0.67, 0.3437, 0.9621], ["O", 0.6319, 0.4977, 0.7089], ["N", 0.019, 0.0165, 0.9631], ["Ga", 0.3921, 0.0143, 0.91], ["O", 0.3433, 0.169, 0.967], ["Y", 0.0527, 0.8862, 0.7074], ["Y", 0.5149, 0.6768, 0.9296], ["Y", 0.2752, 0.7826, 0.6512], ["O", 0.7346, 0.6345, 0.759], ["Y", 0.2144, 0.7026, 0.7318], ["O", 0.5259, 0.7156, 0.6781], ["Y", 0.2057, 0.1895, 0.6543], ["O", 0.1419, 0.8312, 0.6253], ["O", 0.1548, 0.3331, 0.628], ["N", 0.5803, 0.1767, 0.9121], ["Y", 0.7873, 0.2151, 0.7812], ["O", 0.1989, 0.5806, 0.6827], ["N", 0.8254, 0.1573, 0.9582], ["O", 0.2523, 0.4758, 0.7983], ["O", 0.2159, 0.2726, 0.7529], ["O", 0.0165, 0.5276, 0.6254], ["N", 0.3501, 0.834, 0.8982], ["Y", 0.6473, 0.7057, 0.7239], ["O", 0.5773, 0.039, 0.7911], ["Y", 0.1191, 0.0855, 0.8759], ["N", 0.006, 0.0044, 0.6302], ["Y", 0.8519, 0.8041, 0.8457], ["O", 0.2252, 0.2835, 0.8495], ["Ga", 0.6789, 0.173, 0.8807], ["O", 0.893, 0.8346, 0.894], ["N", 0.8961, 0.1751, 0.6869], ["Y", 0.1715, 0.6855, 0.9319], ["Y", 0.979, 0.3209, 0.9218], ["O", 0.6107, 0.5479, 0.9121], ["N", 0.4394, 0.4698, 0.9629], ["O", 0.8346, 0.1842, 0.6262], ["O", 0.7412, 0.266, 0.7386], ["Ga", 0.862, 0.1593, 0.8471], ["Ga", 0.5315, 0.8591, 0.8737], ["O", 0.8402, 0.4565, 0.7862], ["Y", 0.6918, 0.5298, 0.8014], ["N", 0.0138, 0.4939, 0.9621], ["Ga", 0.8481, 0.5067, 0.9478], ["O", 0.6679, 0.8325, 0.625], ["Y", 0.8157, 0.8668, 0.7768], ["N", 0.4515, 0.2228, 0.678], ["O", 0.4969, 0.0037, 0.9645], ["N", 0.2713, 0.0928, 0.9117], ["N", 0.4082, 0.7071, 0.8491], ["O", 0.8783, 0.9069, 0.7284], ["Ga", 0.9609, 0.8208, 0.6411], ["O", 0.6431, 0.8589, 0.9036], ["Y", 0.8466, 0.9572, 0.9301], ["Y", 0.8254, 0.5058, 0.7382], ["Y", 0.693, 0.4859, 0.6628], ["O", 0.1143, 0.9017, 0.8482], ["O", 0.6631, 0.8174, 0.9633]]}, "definitions": "The barrier for holes is the channel's valence edge less the insulator's, and that for electrons is the insulator's conduction edge less the channel's. By our own rule, the glass's valence edge passes over one filled level for every 20 anions, which in oxides usually puts it 0.2 to 0.7 eV under the highest, and with nitrogen can put it further. Its conduction edge passes over up to as many empty levels that are spread over fewer than ten atoms.", "run_times": ["r²SCAN and HSE06 on the channel's crystal (8 atoms): 8 s on 16 vCPUs (Intel Xeon).", "melt, quench and vibrations of the glass with PET-MAD, 6 runs (115 atoms): 1,914 to 2,595 s each on 4 vCPUs (AMD EPYC).", "r²SCAN relaxation of the glass in the DFT code, 6 runs (115 atoms): 233 to 635 s each on 16 vCPUs (Intel Xeon).", "levels of the glass in the DFT code, once with HSE06 and twice with dielectric-dependent PBE0, 6 runs (115 atoms): 401 to 928 s each on 16 vCPUs (Intel Xeon).", "melt and quench of the insulator on the channel with PET-MAD, 10 runs (282 atoms): 1,161 to 1,772 s each on 16 vCPUs (AMD EPYC).", "r²SCAN relaxation of the stack in the DFT code, 10 runs (378 atoms): 266 to 667 s each on 16 vCPUs (Intel Xeon)."]}